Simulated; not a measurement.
{"formula": "InAs", "space_group": "P6_3mc", "property": "point defect", "of": {"defect": "As on In's site"}, "method": {"name": "HSE06 supercell at one k-point, with the atoms held where r²SCAN+rVV10 left them after a search in PBEsol, and corrected for its size", "program": "VASP 6.6.1, with our DFT code for the band gap and the permittivities, our DFT code for the step to the valence-band top, and pydefect 0.10.1 for the correction", "known_error": "This sort of defect wasn't checked systematically, but donors' levels deeper than 0.1 eV were 0.3 eV from measured ones on average, and anion vacancies' 0.5 eV. Any check of this hybrid's levels against measurement, here or in the notes, used r²SCAN's step from the supercell's highest filled level to the valence-band top. None was repeated with the hybrid's own step, which is used here. That step is calculated in our DFT code, and is taken to be the same in VASP."}, "notes": ["Only the nearest neighbours are listed, so longer bonds may be left out."], "caution": "Some of these results are doubtful; see the notes after them.", "structure": {"cell": {"a": 4.291, "c": 7.054}, "sites": [["In", "2b", "1/3", "2/3", 0], ["As", "2b", "1/3", "2/3", 0.3743]], "relaxed_in": "r²SCAN+rVV10", "starting_structure": "a calculated one from the Open Quantum Materials Database"}, "values": {"host_band_gap_eV": 0.47, "stable_charges": [2, 1, 0], "further_charges_may_be_stable": true, "transition_levels": [{"charges": "+2/+1", "above_valence_band_eV": 0.26, "below_conduction_band_eV": 0.21}, {"charges": "+1/0", "above_valence_band_eV": null, "below_conduction_band_eV": null}]}, "ground_state": {"method": "r²SCAN+rVV10", "program": "our DFT code", "energy_above_hull_meV_per_atom": 7, "magnetic_order": "none"}, "notes_on_the_results": {"notes": ["Charges from +2 to −2 were calculated, in a supercell of 48 atoms whose images lie 11.1 Å apart. There, at one mean-value k-point, away from Γ, VASP relaxed 16 defect structures with PBEsol, and then, with r²SCAN+rVV10, the best at each charge that the defect held. A relaxation stops, often at its first step in the second functional, once it is predicted to gain under 4 meV more in the first or 8 meV in the second, and that gain is counted. One that runs out of steps may have up to 50 meV left. The size correction (after Kumagai and Oba) uses a static permittivity of 13.1 to 14.5 by axis, from our DFT code's perturbation theory with r²SCAN. That functional gives this crystal a direct gap of only 0.21 eV, so the permittivity is a rough one, from a coarse k-mesh that avoids the points of high symmetry.", "VASP then ran HSE06 on three of the defect's structures and on the perfect cell, with the atoms held. Those are the states that were stable in r²SCAN or might become so, and the hybrid hasn't tested any other charge. The valence-band top is the perfect cell's highest level, moved by HSE06's own step from its k-point to the true top, and the gap of 0.5 eV is HSE06's by our DFT code. The step from the perfect cell's highest filled level to the valence-band top is 0.32 eV, by two HSE06 runs in our DFT code on r²SCAN+rVV10's structures: the perfect supercell at its one k-point, and the crystal's own cell on a k-mesh. Having only one k-point shifts that level, usually downwards through the exact exchange, and counting the step from it cancels that error.", "As the Fermi level rises through the gap, the defect's charge goes from +2 to +1, then 0. (+2/+1) lies 0.26 eV above the valence-band top and 0.21 eV below the conduction-band bottom. (+1/0) isn't settled: at a charge of 0, a further electron may well be held like the one before it, but this method can't show by how much. It isn't known whether the defect can turn negative.", "Counting from the valence-band top, the study from r²SCAN+rVV10's energies, in the same gap, has (+2/+1) at 0.13 eV; (+1/0) not settled.", "At a charge of +2, it has 4 As at 2.48 to 2.51 Å, where In had 4 As at 2.63 Å. At a charge of +1, with one unpaired electron and 78% of the atoms' spin on five As, it has 4 As at 2.54 to 2.58 Å, where In had 4 As at 2.63 Å.", "That near the valence-band top, and at so high a charge, (+2/+1) may not lie in the gap at all, given the error of the correction for the cell's size. Not every starting structure settled in the search for a distortion that traps an electron at a charge of +2, so a lower state at a charge of +1 may have been missed.", "These further numbers aren't settled. By HSE06's own states, at +2, +1 and 0, (+1/0) lies 0.11 eV inside the conduction band.", "The remaining notes are on the crystal's structure and ground state.", "The crystal lies 7 meV per atom above another structure of this formula, a measured one (COD 1537448) in space group F-43m.", "In r²SCAN+rVV10, a gap as narrow as this crystal's is often half the real one, or less."]}, "run_times": {"this_property": ["Our DFT code, r²SCAN single point, 2 runs (4 atoms): 6 s (108 k-points) and 10 s (486 k-points) on 4 vCPUs (Intel Xeon).", "Our DFT code, r²SCAN single point with band energies, 3 runs (4 atoms): from 6 s (245 k-points, bands at 3 k-points) to 14 s (245 k-points, bands at 112 k-points) on 4 vCPUs, summing to 28 s.", "Our DFT code, HSE06 single point (4 atoms, 196 k-points): 16 s on 16 vCPUs (AMD EPYC).", "Our DFT code, HSE06 single point with band energies (4 atoms, 196 k-points, bands at 3 k-points): 43 s on 16 vCPUs (AMD EPYC).", "Our DFT code, r²SCAN DFPT permittivity and Born charges with their ground state (4 atoms, 75 k-points): 95 s on 4 vCPUs (AMD EPYC).", "Our DFT code, r²SCAN DFPT Γ-point phonons with their ground state (4 atoms, 75 k-points): 3.8 min on 4 vCPUs (AMD EPYC).", "pydefect, finite-size charge corrections, 17 runs: 2 s each on 4 vCPUs (Intel Xeon), summing to 34 s.", "Our DFT code, HSE06 single point of the perfect supercell for the step to the valence-band top (48 atoms, 1 k-point): 24 s on 16 vCPUs (Intel Xeon).", "Our DFT code, HSE06 single point with band edges for the step to the valence-band top (4 atoms, 196 k-points): 11 s on 16 vCPUs (Intel Xeon).", "Its runs, timed or not, include those on the perfect crystal, and the semilocal search for the defect's structures."]}}